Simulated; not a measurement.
{"formula": "Tl4InCl5", "space_group": "I4", "property": "band gap", "method": {"name": "HSE06, without phonons or spin–orbit coupling, but for the values that name the coupling", "program": "dft", "known_error": "In our tests on ten halides of Tl or Pb, HSE06 without spin–orbit coupling missed the measured gap by 0.3 eV on average, either way."}, "notes": ["The change that spin–orbit coupling makes to the gap is from HSE06 made self-consistent with it.", "In our tests on five halides of Tl or Pb, HSE06's gap with the coupling was 0.4 to 1.0 eV narrower than the measured one.", "Coordinates of k are in the reciprocal axes of the conventional cell."], "caution": "The crystal's structure or ground state is in some doubt; see the notes after the results.", "values": {"band_gap_eV": 2.83, "gap_type": "direct", "valence_top_at": "zone-boundary point k = (0.5, 0, 0.5)", "conduction_bottom_at": "zone-boundary point k = (0.5, 0, 0.5)", "least_direct_gap_eV": 2.83, "band_gap_with_spin_orbit_eV": 2.67, "least_direct_gap_with_spin_orbit_eV": 2.67}, "structure": {"cell": {"a": 9.791, "c": 6.437}, "sites": [["Tl", "8c", 0.0971, 0.2876, 0], ["In", "2a", 0, 0, 0.4087], ["Cl", "2a", 0, 0, 0.817], ["Cl", "8c", 0.0881, 0.3018, 0.5034]], "relaxed_in": "r²SCAN+rVV10", "starting_structure": "a calculated one from the Alexandria database"}, "ground_state": {"method": "r²SCAN+rVV10", "program": "dft", "energy_above_hull_meV_per_atom": 43, "band_gap_eV": 2.39, "band_gap_with_spin_orbit_eV": 2.22, "magnetic_order": "none"}, "notes_on_the_results": {"notes": ["The remaining notes are on the crystal's structure and ground state.", "The crystal's relaxation moved far from the starting structure."]}, "run_times": {"this_property": ["HSE06 single point with band energies, 2 runs (10 atoms, bands at 3 k-points): 20 s (3×3×3 k-mesh) and 30 s (45 k-points) on 16 vCPUs (Intel Xeon).", "HSE06+SOC single point with band energies (10 atoms, 3×3×3 k-mesh, bands at 3 k-points): 3.3 min on 16 vCPUs (AMD EPYC).", "Together these used 67 vCPU-minutes."]}}